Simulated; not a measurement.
{"formula": "Fr2LiEuBr6", "space_group": "Fm-3m", "property": "band gap", "method": {"name": "HSE06, without phonons or spin–orbit coupling", "program": "dft", "known_error": "We have no test on trivalent europium, whose empty 4f level may set the gap, and in our tests on three chalcogenides of divalent europium, whose gaps start from 4f levels, HSE06 was 1 to 1.5 eV narrower than the measured gap."}, "notes": ["Whether the gap is direct is judged in the zone of the magnetic cell, which is twice as large as the crystal's primitive cell and folds its bands.", "Spin–orbit coupling, which is left out, splits a partly filled f shell, and may change this gap markedly.", "The remaining notes are on the crystal's structure and ground state.", "Nearly all the compounds of Fr from which the hull is built are copies of like elements' compounds, so a missing competing phase is likelier than usual.", "r²SCAN puts Eu's filled 4f levels too high, which narrows the gap of a compound of divalent Eu or closes it, and its volume can be 5% too small. It also binds trivalent Eu too weakly, by about 0.6 eV for each Eu atom beyond its usual error, in our test against measurement.", "r²SCAN+rVV10 can choose the wrong magnetic order, or give one to a crystal that really has none."], "caution": "Some of these results are doubtful; see the notes after them.", "structure": {"cell": {"a": 11.102}, "sites": [["Fr", "8c", 0.25, 0.25, 0.25], ["Li", "4a", 0, 0, 0], ["Eu", "4b", 0.5, 0.5, 0.5], ["Br", "24e", 0.2445, 0, 0]], "relaxed_in": "r²SCAN+rVV10", "starting_structure": "a guess, made by putting other elements into another crystal's structure, with its cell estimated from like compounds, by learned potentials and a fit to DFT's volumes"}, "values": {"band_gap_eV": 1.41, "gap_type": "indirect, but nearly direct", "least_direct_gap_eV": 1.43, "band_gap_with_spin_orbit_eV": null}, "ground_state": {"method": "r²SCAN+rVV10", "program": "dft", "energy_above_hull_meV_per_atom": 0, "band_gap_eV": 0.2, "band_gap_with_spin_orbit_eV": 0.15, "magnetic_order": "antiferromagnetic"}, "notes_on_the_results": {"notes": ["HSE06's state is the lower of two that were found with the d or f orbitals filled differently, by 85 meV per atom.", "HSE06 with spin–orbit coupling isn't set up here for magnets. The change that the coupling makes in r²SCAN+rVV10 would leave a gap of 1.36 eV, but what it does to this partly filled shell there needn't hold in HSE06.", "The remaining notes are on the crystal's structure and ground state.", "Its Eu has a moment of about 6 μB, which marks it as trivalent, or nearly so. The real trivalent ion has no moment in its ground state, since its orbital moment, which is left out here, cancels its spin. r²SCAN+rVV10 also puts its one empty majority-spin 4f level at or just above the Fermi level, which closes any real gap or makes it far too narrow.", "The spins lie 7.8 Å or more apart and hardly couple, so they would be paramagnetic at all but the lowest temperatures.", "A distortion to a lower symmetry strains the crystal by up to 1.2%, which is averaged out in the structure that is given."]}, "run_times": {"this_property": ["HSE06 single point with band energies (20 atoms, 16 k-points, bands at 2 k-points, spin-polarised): 15 min on 32 vCPUs (Intel Xeon).", "PBEsol+U single point, 4 runs (20 atoms, 4 k-points, spin-polarised): 20 s to 4.4 min each on 4 vCPUs (Intel Xeon), summing to 5.7 min.", "PBEsol+U search for the lowest filling of the orbitals (20 atoms, 4 k-points, spin-polarised, light settings): 2.7 min on 4 vCPUs (Intel Xeon).", "HSE06 single point with band energies (20 atoms, 16 k-points, bands at 2 k-points, spin-polarised): 60 s on 32 vCPUs (Intel Xeon).", "Together these used 9.1 vCPU-hours."]}}